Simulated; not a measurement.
{"formula": "Mo2MnB2", "space_group": "P4/mbm", "property": "orbital make-up of the electronic states", "method": {"name": "r²SCAN, with Löwdin's projections of the states", "program": "our DFT code", "known_error": "In our tests on 61 crystals, our DFT code and VASP agreed within 0.05 eV on a centre and 1 point on a share nine times in ten, but another choice of orbitals often changes a share by 10 to 60% of itself, and typically moves a centre by 0.1 eV, or by 0.3 for an early metal's d and 0.7 for a metal's p."}, "notes": ["Our DFT code projects the states on free atoms' orbitals, made orthogonal by Löwdin's method, and our own script averages over energy, so counts and shares are approximate.", "A shell's centre is the mean energy of the middle 80% of its filled states, over all its element's atoms, and its marks are the means around their 10% and 90% points. Its count includes its share of the bonds, so a formally empty shell has one too.", "Energies are from the Fermi level, and states are counted down to −12 eV, or −17 for Mo 4d and B 2p. A shell may have gaps between its marks, so its centre is a mean and needn't be a level. Weight in a distant band can pull a mark far out, and the centre too.", "Densities of states are of both spins, and are converged to about 5%, except beside narrow peaks and in dips. Those at the Fermi level are averaged over about 0.1 eV, so beside a steep edge they take in its tail.", "The rest of the states lies in shells that aren't named, such as most elements' outer s, or in no orbital, as between the atoms. Most metals' empty p shells aren't projected on, so their neighbours' counts and shares take in part of that weight.", "The remaining notes are on the crystal's structure and ground state.", "r²SCAN can give a metal moments that are too large, or that the real one lacks, and can choose the wrong order."], "caution": "The crystal's structure or ground state is in some doubt; see the notes after the results.", "structure": {"cell": {"a": 5.81, "c": 3.158}, "sites": [["Mo", "4g", 0.1775, 0.6775, 0], ["Mn", "2b", 0, 0, 0.5], ["B", "4h", 0.3878, 0.8878, 0.5]], "relaxed_in": "r²SCAN", "starting_structure": "a calculated one from the Materials Project"}, "values": {"filled_shells": {"Mo 4d": {"electrons_per_atom": 5.2, "centre_eV": -3.46, "lower_mark_eV": -7.1, "upper_mark_eV": -0.9}, "Mn 3d": {"electrons_per_atom": 5.6, "centre_eV": -2.72, "lower_mark_eV": -5.0, "upper_mark_eV": -0.9}, "B 2p": {"electrons_per_atom": 2.5, "centre_eV": -4.62, "lower_mark_eV": -7.9, "upper_mark_eV": -2.3}}, "states_at_the_fermi_level_per_eV_per_atom": 0.33, "mean_states_per_eV_per_atom_in_ranges_from_the_fermi_level": {"−1.5 to 0 eV": 0.5, "−0.3 to 0 eV": 0.34, "0 to 0.3 eV": 0.35, "0 to 1.5 eV": 0.51}, "shares_at_the_fermi_level_percent": {"Mo 4d": 60, "Mn 3d": 30, "B 2p": 7, "the rest": 4}, "states_at_the_fermi_level_per_eV_per_atom_of_its_element": {"Mo 4d": 0.49, "Mn 3d": 0.48, "B 2p": 0.055}}, "ground_state": {"method": "r²SCAN", "program": "our DFT code", "energy_above_hull_meV_per_atom": 0, "magnetic_order": "antiferromagnetic"}, "notes_on_the_results": {"notes": ["Within 1.5 eV of the Fermi level the density of states, per eV and atom and averaged over about 0.1 eV, is highest (0.82) at −1.15 eV. It stays above half of that from −2.23 to −0.58 eV. Within 1.5 eV of the Fermi level it is lowest (0.30) at −0.10 eV.", "The remaining notes are on the crystal's structure and ground state.", "Learned potentials relaxed some other structures of this formula and put them higher, and DFT didn't calculate them, so one may still be lower.", "In its magnetic order, a distortion strains the crystal by up to 0.2%, which is averaged out in the structure that is given."]}, "run_times": {"this_property": ["Our DFT code, r²SCAN single point with density of states (20 atoms, 275 k-points, 1,344-point k-mesh for the density of states, spin-polarised): 33 s on 16 vCPUs (AMD EPYC)."]}}